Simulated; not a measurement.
{"formula": "Hf3ZrNb8", "space_group": "R3m", "property": "plasma frequency and Fermi velocity", "method": {"name": "r²SCAN", "program": "The DFT code and BoltzTraP2 26.3.1", "known_error": "In our tests on 28 metals, its plasma frequencies missed the measured ones by 13% in the median and were mostly too high, most of all in the magnets Fe and FeSn, at 1.7 and 2.6 times the measured."}, "notes": ["BoltzTraP2 interpolated the bands from 5538 irreducible k-points. The sums over the Fermi surface are at 300 K, without spin–orbit coupling. The plasma frequency is Drude's, unscreened. All electrons are taken to have one mean free path λ, which isn't calculated. Correlations that make electrons heavier are left out.", "These are the figures of the magnetic order that is given, and can change much with that order."], "caution": "The crystal's structure or ground state is in some doubt; see the notes after the results.", "values": {"plasma_frequency_eV": 4.05, "rms_fermi_velocity_1e5_m_per_s": 2.56, "resistivity_times_mean_free_path_1e-16_ohm_m2": 8.45, "lowest_plasma_frequency_eV": 3.82, "highest_plasma_frequency_eV": 4.16, "resistivity_times_mean_free_path_along_best_axis_1e-16_ohm_m2": 8.04, "resistivity_times_mean_free_path_along_worst_axis_1e-16_ohm_m2": 9.4, "spin_polarisation_of_current_percent": -8}, "structure": {"cell": {"a": 5.526, "c": 27.078}, "sites": [["Hf", "3a", 0, 0, 0], ["Hf", "3a", 0, 0, 0.1247], ["Hf", "3a", 0, 0, 0.4994], ["Zr", "3a", 0, 0, 0.6246], ["Nb", "3a", 0, 0, 0.3124], ["Nb", "3a", 0, 0, 0.812], ["Nb", "9b", 0.1665, 0.8335, 0.3959], ["Nb", "9b", 0.1668, 0.8332, 0.895]], "relaxed_in": "r²SCAN", "starting_structure": "a calculated one from the Alexandria database"}, "ground_state": {"method": "r²SCAN", "program": "dft", "energy_above_hull_meV_per_atom": 59, "magnetic_order": "ferromagnetic", "kind_of_order_is_decided_in_this_method": false}, "notes_on_the_results": {"notes": ["The plasma frequency is 4.16 eV in the ab plane and 3.82 along c, with a root mean square of 4.05.", "The resistivity times λ is 8.04 × 10⁻¹⁶ Ω m² in the ab plane and 9.40 along c, with a harmonic mean of 8.45.", "The mean plasma frequency is 2.75 eV for the majority spin and 2.97 eV for the minority spin, which add in squares. In these sums the two spins have 0.84 and 1.07 states per eV and atom, with root-mean-square velocities of 2.62 and 2.51 × 10⁵ m/s. With one relaxation time, the current's spin polarisation is 8%, in favour of the minority spin.", "The remaining notes are on the crystal's structure and ground state.", "The magnetic order is undecided, since the lowest states are too close to rank with confidence. DFT often gives a metal weak moments that the real one lacks, so this one's may not be real.", "The moments vanish in a run with spin–orbit coupling, so the magnetic order that is given may exist only without it."]}, "run_times": {"this_property": ["r²SCAN single point with band energies, 22 runs (12 atoms, 392 k-points, spin-polarised): from 30 s (bands at 98 k-points) to 5.4 min (bands at 616 k-points) on 16 vCPUs, summing to 38 min.", "BoltzTraP2, band interpolation and Boltzmann transport, 5 runs (12 atoms, 26 bands): from 7 s (266 irreducible k-points) to 30 s (1,794 irreducible k-points) on 4 vCPUs (AMD EPYC), summing to 65 s.", "BoltzTraP2, band interpolation and Boltzmann transport (12 atoms, 26 bands, 5,538 irreducible k-points): 2.2 min on 32 vCPUs (AMD EPYC).", "Together these used 11 vCPU-hours."]}}